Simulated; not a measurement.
{"formula": "RbNa2BO3", "space_group": "Pmmn", "property": "point defect", "of": {"defect": "interstitial O"}, "method": {"name": "HSE06 supercell at one k-point, with the atoms held where r²SCAN left them after a search in PBEsol, and corrected for its size", "program": "VASP 6.6.1, with our DFT code for the band gap and the permittivities, and pydefect 0.10.1 for the correction"}, "notes": ["Charges from 0 to −2 were calculated, in a supercell of 56 atoms whose images lie 10.0 Å apart. There, at one mean-value k-point, away from Γ, VASP relaxed nine defect structures with PBEsol, and then, with r²SCAN, the best at each charge that the defect held. A relaxation stops, often at its first step in the second functional, once it is predicted to gain under 4 meV more in the first or 8 meV in the second, and that gain is counted. One that runs out of steps may have up to 50 meV left. The size correction (after Kumagai and Oba) uses a static permittivity of 6.0 to 7.1 by axis.", "Each charge's spin was chosen at a k-point that splits degenerate levels, and in PBEsol unless another came close there, so a higher one may be the true one. Only its likeliest places were calculated, so a lower one may have been missed. Only the nearest neighbours are listed, so longer bonds may be left out.", "The remaining notes are on the crystal's structure and ground state.", "The gap in r²SCAN is typically 20 to 30% too narrow, by our tests."], "caution": "Some of these results are doubtful; see the notes after them.", "structure": {"origin_choice": 2, "cell": {"a": 5.668, "b": 6.084, "c": 5.526}, "sites": [["Rb", "2a", 0.25, 0.25, 0.1104], ["Na", "4e", 0.25, 0.5187, 0.6343], ["B", "2b", 0.25, 0.75, 0.2133], ["O", "2b", 0.25, 0.75, 0.9639], ["O", "4f", 0.5398, 0.25, 0.655]], "relaxed_in": "r²SCAN", "starting_structure": "a measured one from the Crystallography Open Database"}, "values": {"host_band_gap_eV": 4.85, "stable_charges": [0, -1, -2], "further_charges_may_be_stable": true, "transition_levels": [{"charges": "0/-1", "above_valence_band_eV": 2.48, "below_conduction_band_eV": 2.37}, {"charges": "-1/-2", "above_valence_band_eV": 3.31, "below_conduction_band_eV": 1.54}]}, "ground_state": {"method": "r²SCAN", "program": "our DFT code", "energy_above_hull_meV_per_atom": 0, "magnetic_order": "none"}, "notes_on_the_results": {"notes": ["VASP then ran HSE06 on three of the defect's structures and on the perfect cell, with the atoms held. Those are the states that were stable in r²SCAN or might become so, and the hybrid hasn't tested any other charge. The valence-band top is the perfect cell's highest level, moved by r²SCAN's step from its k-point to the true top, and the gap of 4.9 eV is HSE06's by our DFT code.", "As the Fermi level rises through the gap, the defect's charge goes from 0 to −1, then −2. (0/−1) lies 2.48 eV above the valence-band top and 2.37 eV below the conduction-band bottom. (−1/−2) lies 3.31 eV above the valence-band top and 1.54 eV below the conduction-band bottom. No positive state was found to be stable in the gap.", "Counting from the valence-band top, the study from r²SCAN's energies, in the same gap, has (0/−1) at 2.30 eV; (−1/−2) at 3.33 eV.", "At a charge of −2, it has 1 B at 1.44 Å, and one Rb atom has moved 0.7 Å away from it. At a charge of −1, with one unpaired electron and 90% of the atoms' spin on two O, it has 1 B at 1.50 Å and 2 Na at 2.14 to 2.21 Å, and one O atom has moved 1.0 Å away from it. At a charge of 0, it has 1 B at 1.41 Å and 1 O at 1.46 Å.", "At a charge of 0, HSE06 leaves a force of 0.8 eV/Å, net of any in the perfect cell, on an atom, so that state might gain up to some tenths of an eV by relaxing.", "No run was made at a positive charge, since the search stops where PBEsol shows no level of the defect's own for more holes, so such a state isn't ruled out.", "HSE06 often makes so wide a gap too narrow, by a few tenths of an eV or, in the widest, by over 2 eV, so levels may lie further from one edge or both than is given, and one just inside the true gap may be missed."], "on_the_method": {"known_error": "This sort of defect wasn't checked systematically, but donors' levels deeper than 0.1 eV were 0.3 eV from measured ones on average, and anion vacancies' 0.5 eV."}}, "run_times": {"this_property": ["Our DFT code, r²SCAN single point (14 atoms, 54 k-points): 8 s on 4 vCPUs (AMD EPYC).", "Our DFT code, HSE06 single point (14 atoms, 36 k-points): 22 s on 16 vCPUs (AMD EPYC).", "Our DFT code, r²SCAN single point with band energies (14 atoms, 108 k-points, bands at 4 k-points): 9 s on 4 vCPUs (AMD EPYC).", "Our DFT code, r²SCAN DFPT Γ-point phonons, permittivity and Born charges with their ground state (14 atoms, 54 k-points, further k-points of its own for the field's response): 25 s on 16 vCPUs (AMD EPYC).", "pydefect, finite-size charge corrections, 8 runs: 2 to 3 s each on 4 vCPUs (AMD EPYC), summing to 21 s.", "Its runs, timed or not, include those on the perfect crystal, and the semilocal search for the defect's structures."]}}